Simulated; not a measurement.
{"formula": "Y5IrIn2", "space_group": "Pnma", "property": "Mössbauer parameters", "of": {"nucleus": "193Ir"}, "method": {"name": "r²SCAN", "program": "dft", "known_error": "These runs use's own PAW data, which differ from the ground state's."}, "notes": ["Spin–orbit coupling is left out, which can move the gradients at and beside Ir and In. In our tests it moved some heavy elements' by next to nothing, and Bi's in Bi₂Se₃ by over half."], "structure": {"cell": {"a": 12.52, "b": 9.367, "c": 7.445}, "sites": [["Y", "4c", -0.0003, 0.25, 0.0415], ["Y", "4c", 0.1952, 0.25, 0.6121], ["Y", "4c", 0.2776, 0.25, 0.1388], ["Y", "8d", 0.0775, 0.5294, 0.3224], ["Ir", "4c", -0.0004, 0.25, 0.429], ["In", "8d", 0.1638, 0.002, 0.9056]], "relaxed_in": "r²SCAN", "starting_structure": "a guess, made by putting other elements into another crystal's structure, and relaxing or resizing it with learned potentials"}, "values": {"sites": {"Ir": {"isomer_shift_mm_per_s": 2.78, "quadrupole_splitting_mm_per_s": -2.67, "Vzz_1e21_V_per_m2": -17.0, "asymmetry": 0.33, "Vzz_axis": "at 70° to its shortest bond (to Y)"}}}, "ground_state": {"method": "r²SCAN", "program": "dft", "energy_above_hull_meV_per_atom": 0, "magnetic_order": "none"}, "notes_on_the_results": {"notes": ["The parameters are for atoms at rest. Velocities are for the γ ray of 73 keV. The splitting has the sign of eQVzz, for the ground level's tabulated quadrupole moment Q of +751 mb (Stone, IAEA, INDC(NDS)-0833, 2021).", "By Löwdin's projections in the DFT code, Ir's d orbitals hold 8.12 electrons, and dxy + dx²−y² − (dxz + dyz)/2 − dz² is 0.00, with z along the axis of Vzz. These counts move charge from anions to cations, so they compare only between sites with like neighbours, and to about 0.03 electron. A positive imbalance makes Vzz more positive, but uneven p orbitals, which aren't counted, often outweigh it.", "The isomer shift is against Ir metal, from the density at the nucleus by a straight line that is fitted to the measured shifts of 7 sites. So few sites make the known error itself unsure, and five of them are complex ions, which we calculated in salts of our own choice."]}, "run_times": {"this_property": ["r²SCAN single point with electric field gradients (32 atoms, 120 k-points): 99 s on 4 vCPUs (Intel Xeon).", "r²SCAN single point with electric field gradients on a coarser k-mesh as a check (32 atoms, 72 k-points): 2.8 min on 4 vCPUs (Intel Xeon).", "r²SCAN single point (32 atoms, 120 k-points): 91 s on 16 vCPUs (Intel Xeon).", "Together these used 42 vCPU-minutes."]}}